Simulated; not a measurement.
{"formula": "Cu2C3S3", "space_group": "P-1", "property": "Seebeck coefficient against doping and temperature", "of": {"carriers": "electrons"}, "method": {"name": "Boltzmann equation at a constant relaxation time, on HSE06's bands with spin–orbit coupling, as our own script fitted them to its levels and r²SCAN's", "program": "The DFT code and BoltzTraP2 26.3.1", "known_error": "In our tests on five undoped semimetals at 300 K, it had the wrong sign in two, and missed the measured coefficients by 8 to 79 μV/K, while it gave another, Fe₂VAl, a false gap of about 1 eV. Our only test on a doped crystal whose bands overlap by over 0.1 eV in r²SCAN was Cu₃SbSe₄, which is really a semiconductor, and there it missed measured coefficients by up to 370 μV/K."}, "notes": ["BoltzTraP2 interpolated the bands from 633 k-points that symmetry leaves distinct, and misses further points near the edges by about 11 meV.", "Each mass is that of one parabolic band with as many electrons and the same conductivity or Seebeck coefficient. Those are of the electrons alone, and count the undoped crystal's own among them.", "While one sign of carrier conducts, the coefficient depends on how the relaxation time changes with energy, and not on its length. The second set of values has scattering in proportion to the density of states, which in doped crystals missed measurements by more, nearly always falling short, and sometimes had the wrong sign. Among undoped semimetals it had the measured sign in CoSi, NbP, NbAs and TaAs, but on r²SCAN's bands not in Fe₂VAl.", "Doping only moves the Fermi level in the static crystal's bands, which is crude at 10²¹ per cm³. Phonon drag and polarons are left out, and whether the crystal can be so doped or so heated isn't calculated.", "The remaining notes are on the crystal's structure and ground state.", "r²SCAN puts Cu's and Ag's filled d levels too high, so such a compound's gap is typically 0.6 to 1.1 eV too narrow, and can close."], "caution": "Some of these results are doubtful; see the notes after them.", "values": {"net_doping_per_cm3": [1e+18, 1e+19, 1e+20, 1e+21], "seebeck_coefficient_microvolt_per_K": {"300 K": [-42, -42, -43, -19], "600 K": [-62, -62, -65, -39], "900 K": [-60, -60, -65, -54]}, "seebeck_coefficient_with_scattering_by_density_of_states_microvolt_per_K": {"300 K": [-34, -34, -34, -5], "600 K": [-60, -60, -58, -15], "900 K": [-69, -69, -66, -26]}, "seebeck_coefficient_by_axis_microvolt_per_K": {"best conducting": {"300 K": [-58, -58, -54, -18], "600 K": [-84, -84, -82, -37], "900 K": [-82, -82, -84, -52]}, "second": {"300 K": [-36, -36, -37, -24], "600 K": [-56, -57, -60, -47], "900 K": [-59, -60, -65, -65]}, "third": {"300 K": [57, 57, 60, 5], "600 K": [96, 97, 100, 43], "900 K": [122, 123, 126, 101]}}, "conductivity_over_relaxation_time_1e18_per_ohm_m_s": {"300 K": [33, 33, 38, 91], "600 K": [37, 37, 41, 88], "900 K": [44, 45, 47, 85]}, "conductivity_over_relaxation_time_by_axis_1e18_per_ohm_m_s": {"best conducting": {"300 K": [63, 64, 76, 200], "600 K": [72, 73, 83, 190], "900 K": [87, 88, 95, 180]}, "second": {"300 K": [26, 27, 30, 72], "600 K": [29, 30, 32, 71], "900 K": [35, 36, 38, 70]}, "third": {"300 K": [8.3, 8.2, 6.8, 2.8], "600 K": [9.4, 9.3, 8.1, 3.0], "900 K": [10, 10, 9.3, 3.7]}}, "undoped_seebeck_coefficient_microvolt_per_K": {"300 K": -42, "600 K": -61, "900 K": -60}, "undoped_seebeck_coefficient_with_scattering_by_density_of_states_microvolt_per_K": {"300 K": -34, "600 K": -60, "900 K": -69}, "undoped_seebeck_coefficient_by_axis_microvolt_per_K": {"best conducting": {"300 K": -58, "600 K": -84, "900 K": -82}, "second": {"300 K": -36, "600 K": -56, "900 K": -59}, "third": {"300 K": 57, "600 K": 96, "900 K": 122}}, "undoped_conductivity_over_relaxation_time_1e18_per_ohm_m_s": {"300 K": 33, "600 K": 37, "900 K": 44}, "undoped_conductivity_over_relaxation_time_by_axis_1e18_per_ohm_m_s": {"best conducting": {"300 K": 63, "600 K": 72, "900 K": 87}, "second": {"300 K": 26, "600 K": 29, "900 K": 35}, "third": {"300 K": 8.3, "600 K": 9.4, "900 K": 10}}, "undoped_carriers_of_each_sign_per_cm3": {"300 K": 1.6e+20, "600 K": 2.1e+20, "900 K": 3e+20}, "fermi_level_above_the_conduction_band_bottom_eV": {"300 K": [0.18, 0.19, 0.21, 0.41], "600 K": [0.18, 0.19, 0.21, 0.4], "900 K": [0.19, 0.19, 0.21, 0.39]}, "conductivity_mass_in_electron_masses": {"300 K": [0.16, 0.16, 0.18, 0.31], "600 K": [0.19, 0.2, 0.2, 0.32], "900 K": [0.24, 0.24, 0.25, 0.35]}, "seebeck_mass_in_electron_masses": {"300 K": [0.68, 0.68, 0.71, 0.65], "600 K": [0.72, 0.72, 0.73, 0.68], "900 K": [0.73, 0.73, 0.73, 0.69]}, "highest_power_factor_over_relaxation_time_1e10_W_per_m_K2_s": {"300 K": 7.8, "600 K": 21, "900 K": 29}, "doping_at_that_power_factor_per_cm3": {"300 K": 3e+20, "600 K": 4e+20, "900 K": 6e+20}, "seebeck_coefficient_at_that_power_factor_microvolt_per_K": {"300 K": -39, "600 K": -61, "900 K": -66}, "overlap_of_these_bands_eV": 0.29}, "structure": {"cell": {"a": 3.879, "b": 8.238, "c": 8.32, "alpha": 63.41, "beta": 83.71, "gamma": 83.51}, "sites": [["Cu", "1a", 0, 0, 0], ["Cu", "1f", 0.5, 0, 0.5], ["Cu", "2i", 0.2029, 0.6294, 0.476], ["C", "2i", 0.3063, 0.5927, 0.0901], ["C", "2i", 0.3807, 0.6832, 0.9039], ["C", "2i", 0.4291, 0.4109, 0.1848], ["S", "2i", 0.0438, 0.7063, 0.1982], ["S", "2i", 0.2357, 0.9118, 0.7845], ["S", "2i", 0.3566, 0.2993, 0.4208]], "relaxed_in": "r²SCAN", "starting_structure": "a calculated one from the Open Quantum Materials Database"}, "ground_state": {"method": "r²SCAN", "program": "dft", "energy_above_hull_meV_per_atom": 176, "magnetic_order": "none"}, "notes_on_the_results": {"notes": ["The bands are r²SCAN's, corrected by a fit to HSE06's own levels at 65 k-points. Near the edges the fit misses a point that is left out of it by about 30 meV, on average.", "The bands have an overlap of 0.29 eV, against an overlap of 0.42 eV in r²SCAN with spin–orbit coupling. A narrow gap or an overlap can change much with the method, and these results with it. HSE06 was made self-consistent on a thin k-mesh, which can widen a narrow gap by about 0.05 eV.", "Within 0.3 eV of their bottom, the conduction bands have minima at a point near k = (−0.28, 0.1, 0.35) (2 valleys), at a point near k = (0.39, 0, −0.21) (2 valleys, 0.02 eV higher), at a point near k = (−0.2, 0.19, 0.46) (2 valleys, 0.04 eV higher), at a point near k = (0.48, 0.1, −0.1) (2 valleys, 0.05 eV higher) and further off at other points. Here k is in the reciprocal axes of the conventional cell. Near the valence band's top the fit misses one of HSE06's own levels by 49 meV. Near the conduction band's bottom the fit misses one of HSE06's own levels by 43 meV, so a valley there may be only the fit's, and the electrons' masses and coefficients may be well off. Valleys with a barrier of under 15 meV between them count as one.", "If the real crystal has a gap, even HSE06 may leave it too narrow or closed, since the structure was relaxed without one, which can move the bonds that set it.", "The undoped crystal's own electrons and holes change the coefficient by 10 μV/K or more up to 10²⁰ per cm³ at 300 K, up to 10²⁰ at 600 K and up to 10²⁰ at 900 K, and the second set's often at heavier doping and lower temperature too. Those values hang on the overlap, and on giving electrons and holes the same relaxation time.", "The undoped values hang on the overlap, and the coefficient above all on the assumption that electrons and holes have the same relaxation time.", "The values without an axis are for grains of all orientations side by side. In so low a symmetry the axes are the conductivity's principal ones, which are found anew at each doping and temperature. It can conduct under 5% as well along the third as it does at best, so the coefficient there is of little use, and a few carriers of the other sign can set it.", "The highest power factor is sought among the dopings of 10¹⁷ to 10²¹ per cm³ that give the coefficient the carriers' own sign, and leave the Fermi level within 0.5 eV of the overlap. At 300, 600 and 900 K its coefficient is under 100 μV/K in size, so the carriers' own conduction of heat would leave a poor thermoelectric."]}, "run_times": {"this_property": ["r²SCAN+SOC single point with band energies, 10 runs (16 atoms, 240 k-points): from 4.2 min (bands at 11 k-points) to 7.5 min (bands at 103 k-points) on 16 vCPUs, summing to 57 min.", "Gaussian-process model of a hybrid's correction to the bands, 5 runs: 2 to 3 s each on 4 vCPUs (Intel Xeon), summing to 12 s.", "HSE06+SOC single point with band energies, 4 runs (16 atoms, 20 k-points, light settings): from 16 min (bands at 12 k-points) to 20 min (bands at 18 k-points) on 16 vCPUs, summing to 73 min.", "BoltzTraP2, band interpolation and Boltzmann transport (16 atoms, 6 bands, 633 irreducible k-points): 9 s on 4 vCPUs (Intel Xeon).", "BoltzTraP2, band interpolation and search for valleys (16 atoms, 6 bands, 633 irreducible k-points): 9 s on 4 vCPUs (Intel Xeon).", "Together these used 35 vCPU-hours."]}}